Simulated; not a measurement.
{"formula": "Li8Sb2Se", "space_group": "Immm", "property": "refractive index and optical absorption", "method": {"name": "r²SCAN by independent particles, moved to HSE06's gap, without excitons, local fields, phonons or spin–orbit coupling", "program": "dft", "known_error": "In our tests on 54 crystals with direct gaps over 1.2 eV, it missed the refractive index measured below the gap by 3% on average, while Abbe numbers were about a quarter too high, and absorption near the edge was often only half the measured."}, "notes": ["If p, d or f levels of Sb form a band edge, spin–orbit coupling mixes them, which can brighten a weak or forbidden transition, though not one that parity forbids, and can shrink the spread between polarisations.", "The onsets share the error of HSE06's gap. In our tests on 150 semiconductors to which it gave 1 to 4 eV, HSE06 missed the measured gap by 0.3 eV on average, and was up to about 1 eV too narrow in ionic ones.", "Coordinates of k are in the reciprocal axes of the conventional cell.", "The remaining notes are on the crystal's structure and ground state.", "With spin–orbit coupling a gap in r²SCAN is usually too narrow, so it needn't be nearer the real one than the gap without."], "caution": "Some of these results are doubtful; see the notes after them.", "values": {"refractive_index_at_long_wavelengths": 2.66, "electronic_permittivity": 7.09, "refractive_index_at_589_nm": 3.08, "refractive_index_at_589_nm_by_polarisation": {"along a": 2.93, "along b": 3.24, "along c": 3.08}, "birefringence_at_long_wavelengths": 0.075, "birefringence_at_589_nm": 0.314, "abbe_number": null, "onset_of_direct_absorption_at_1_per_μm_eV": 1.95, "onset_above_band_gap_eV": 0.67, "onset_of_direct_absorption_at_10_per_μm_eV": 3.02, "direct_absorption_at_589_nm_per_μm": 2.5, "efficiency_of_an_ideal_solar_cell_0.5_μm_thick_by_direct_absorption_percent": 15.6}, "structure": {"cell": {"a": 4.636, "b": 6.142, "c": 14.067}, "sites": [["Li", "4g", 0, 0.2561, 0], ["Li", "4i", 0, 0, 0.2011], ["Li", "8l", 0, 0.2477, 0.3569], ["Sb", "4j", 0.5, 0, 0.3265], ["Se", "2b", 0, 0.5, 0.5]], "relaxed_in": "r²SCAN", "starting_structure": "a calculated one from the Alexandria database"}, "ground_state": {"method": "r²SCAN", "program": "dft", "energy_above_hull_meV_per_atom": 37, "magnetic_order": "none"}, "notes_on_the_results": {"notes": ["Every transition is moved up by 0.13 eV, which makes the least direct gap 1.28 eV, as in HSE06. That is also its band gap.", "The transition across r²SCAN's least direct gap, at the zone-boundary point k = (0, 0, 1), is forbidden or nearly so: its Kane energy 2|p|²/m is under 0.01 eV. The first transition at that point whose mean Kane energy is 1 eV or more lies 1.84 eV higher.", "Direct absorption that is under 1 per μm, but can still matter in a thick piece, begins at the least direct gap of 1.28 eV.", "Some polarisation reaches 1 per μm at 1.90 eV, and at 2.38 eV all of them do, a spread of 0.49 eV. By axis, it is first reached at 2.38 eV along a, 1.90 eV along b and 2.09 eV along c.", "Up to 8 eV, the mean ε₂, smoothed by 0.1 eV, has a peak of 16 at 4.4 eV.", "Light of 589 nm lies above the direct gap, so the index there is the real part of a complex one, which we haven't tested and which can change fast with the wavelength. The mean index rises by 0.1962 from 656 to 486 nm, for an Abbe number of 10.6, which doesn't count, since the crystal absorbs at or near those wavelengths.", "Sunlight (AM1.5G) offers 36.4 mA/cm² above the band gap of 1.28 eV, of which a film 500 nm thick on a mirror, with no reflection at its front, absorbs 17.6. With only the radiative loss of a perfect absorber with that gap, a film's efficiency would be 15.6%.", "Spin–orbit coupling, which is left out, narrows the band gap by 0.13 eV, but hardly changes the least direct one.", "The remaining notes are on the crystal's structure and ground state.", "Without spin–orbit coupling, a narrow gap in r²SCAN of a compound of Sb, Te, Hg or Tl can be too wide as well as too narrow."]}, "run_times": {"this_property": ["HSE06 single point (11 atoms, 72 k-points): 11 s on 16 vCPUs (Intel Xeon).", "r²SCAN single point with independent-particle optics (11 atoms, 72 k-points, 75 bands, k·p interpolation between the k-points): 25 s on 4 vCPUs (AMD EPYC).", "r²SCAN single point with independent-particle optics (11 atoms, 72 k-points, 1 k-point for the optics, 16 empty bands): 7 s on 4 vCPUs (AMD EPYC).", "Together these used 5.1 vCPU-minutes."]}}